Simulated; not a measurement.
{"formula": "Na5Ce3Te8", "space_group": "R-3m", "property": "orbital make-up of the electronic states", "method": {"name": "r²SCAN+rVV10, with Löwdin's projections of the states", "program": "our DFT code", "known_error": "In our tests on 61 crystals, our DFT code and VASP agreed within 0.05 eV on a centre and 1 point on a share nine times in ten, but another choice of orbitals often changes a share by 10 to 60% of itself, and typically moves a centre by 0.1 eV, or by 0.3 for an early metal's d and 0.7 for a metal's p."}, "notes": ["Our DFT code projects the states on free atoms' orbitals, made orthogonal by Löwdin's method, and our own script averages over energy, so counts and shares are approximate.", "A shell's centre is the mean energy of the middle 80% of its filled states, over all its element's atoms, and its marks are the means around their 10% and 90% points. Its count includes its share of the bonds, so a formally empty shell has one too.", "Energies are from the Fermi level, and states are counted down to −12 eV, or −17 for Ce 5d, Te 5s and Te 5p. A shell may have gaps between its marks, so its centre is a mean and needn't be a level. Weight in a distant band can pull a mark far out, and the centre too.", "Densities of states are of both spins, and are converged to about 5%, except beside narrow peaks and in dips. Those at the Fermi level are averaged over about 0.1 eV, so beside a steep edge they take in its tail.", "Most metals' empty p shells aren't projected on, so their neighbours' counts and shares take in part of that weight.", "The d shell of Ce is wide enough to take in part of the neighbours' states, so its weight in the filled states and at the Fermi level can be too high.", "These states are calculated without spin–orbit coupling, which would split Ce 4f and Te 5p.", "The remaining notes are on the crystal's structure and ground state.", "r²SCAN leaves the 4f electron of trivalent Ce at the Fermi level, which can make an insulator a metal. A partly filled 4f shell has several states in r²SCAN, and a calculation can end in one that is up to 0.1 eV per atom above the lowest.", "r²SCAN+rVV10 can give a metal moments that are too large, or that the real one lacks, and can choose the wrong order."], "caution": "The crystal's structure or ground state is in some doubt; see the notes after the results.", "values": {"filled_shells": {"Ce 5d": {"electrons_per_atom": 2.1, "centre_eV": null, "lower_mark_eV": null, "upper_mark_eV": -1.1}, "Ce 4f": {"electrons_per_atom": 1.1, "centre_eV": -0.58, "lower_mark_eV": -1.5, "upper_mark_eV": 0.0}, "Te 5s": {"electrons_per_atom": 1.7, "centre_eV": -10.05, "lower_mark_eV": -10.5, "upper_mark_eV": -9.6}, "Te 5p": {"electrons_per_atom": 4.7, "centre_eV": -1.62, "lower_mark_eV": -2.8, "upper_mark_eV": -0.6}}, "states_at_the_fermi_level_per_eV_per_atom": 0.7, "mean_states_per_eV_per_atom_in_ranges_from_the_fermi_level": {"−1.5 to 0 eV": 0.93, "−0.3 to 0 eV": 0.29, "0 to 0.3 eV": 0.21, "0 to 1.5 eV": 1.58}, "shares_at_the_fermi_level_percent": {"Ce 4f": 99}, "states_at_the_fermi_level_per_eV_per_atom_of_its_element": {"Ce 5d": 0.003, "Ce 4f": 3.71, "Te 5s": 0.0, "Te 5p": 0.005}}, "structure": {"cell": {"a": 9.029, "c": 21.942}, "sites": [["Na", "3a", 0, 0, 0], ["Na", "3b", 0, 0, 0.5], ["Na", "9d", 0.5, 0, 0.5], ["Ce", "9e", 0.5, 0, 0], ["Te", "6c", 0, 0, 0.2525], ["Te", "18h", 0.1622, 0.8378, 0.5878]], "relaxed_in": "r²SCAN+rVV10", "starting_structure": "a calculated one from the Alexandria database"}, "ground_state": {"method": "r²SCAN+rVV10", "program": "our DFT code", "energy_above_hull_meV_per_atom": 41, "magnetic_order": "antiferromagnetic"}, "notes_on_the_results": {"notes": ["Part of Ce 5d lies far down, among the s bands, which pull its lower mark down to −8.8 eV, and can pull its centre too, which comes out at −2.58 eV, so neither is given as a value.", "Within 1.5 eV of the Fermi level the density of states, per eV and atom and averaged over about 0.1 eV, is highest (3.25) at +1.25 eV. It stays above half of that from +1.12 to +1.43 eV. Unaveraged, it is under 0.002, as in a gap or a very light band, from about +0.02 to +0.32 eV.", "The remaining notes are on the crystal's structure and ground state.", "In its magnetic order, a distortion shifts atoms by up to 0.03 Å, which is averaged out in the structure that is given."]}, "run_times": {"this_property": ["Our DFT code, r²SCAN+rVV10 single point with density of states (32 atoms, 48 k-points, 384-point k-mesh for the density of states, spin-polarised): 27 min on 16 vCPUs (Intel Xeon)."]}}